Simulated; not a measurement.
{"formula": "Ag2Au5Zn3", "space_group": "C2/c", "property": "orbital make-up of the electronic states", "method": {"name": "r²SCAN, with Löwdin's projections of the states", "program": "our DFT code", "known_error": "In our tests on 61 crystals, our DFT code and VASP agreed within 0.05 eV on a centre and 1 point on a share nine times in ten, but another choice of orbitals often changes a share by 10 to 60% of itself, and typically moves a centre by 0.1 eV, or by 0.3 for an early metal's d and 0.7 for a metal's p."}, "notes": ["Our DFT code projects the states on free atoms' orbitals, made orthogonal by Löwdin's method, and our own script averages over energy, so counts and shares are approximate.", "A shell's centre is the mean energy of the middle 80% of its filled states, over all its element's atoms, and its marks are the means around their 10% and 90% points. Its count includes its share of the bonds, so a formally empty shell has one too.", "In our tests against measurement (in arXiv:1505.05245 and arXiv:2007.11150), r²SCAN put the d states of Zn and Cd 1.6 to 3.2 eV too high.", "Energies are from the Fermi level, and states are counted down to −12 eV, or −17 for Zn 3d. A shell may have gaps between its marks, so its centre is a mean and needn't be a level. Weight in a distant band can pull a mark far out, and the centre too.", "Densities of states are of both spins, and are converged to about 5%, except beside narrow peaks and in dips. Those at the Fermi level are averaged over about 0.1 eV, so beside a steep edge they take in its tail.", "These states are calculated without spin–orbit coupling, which would split Au 5d."], "caution": "Some of these results are doubtful; see the notes after them.", "values": {"filled_shells": {"Ag 4d": {"electrons_per_atom": 9.9, "centre_eV": -4.64, "lower_mark_eV": -6.1, "upper_mark_eV": -3.3}, "Au 5d": {"electrons_per_atom": 9.8, "centre_eV": -4.69, "lower_mark_eV": -6.6, "upper_mark_eV": -3.1}, "Zn 3d": {"electrons_per_atom": 10.0, "centre_eV": -7.63, "lower_mark_eV": -8.0, "upper_mark_eV": -6.5}}, "states_at_the_fermi_level_per_eV_per_atom": 0.25, "mean_states_per_eV_per_atom_in_ranges_from_the_fermi_level": {"−1.5 to 0 eV": 0.28, "−0.3 to 0 eV": 0.28, "0 to 0.3 eV": 0.23, "0 to 1.5 eV": 0.23}, "shares_at_the_fermi_level_percent": {"Au 5d": 13, "Ag 4d": 3, "Zn 3d": 1, "the rest": 84}, "states_at_the_fermi_level_per_eV_per_atom_of_its_element": {"Ag 4d": 0.037, "Au 5d": 0.063, "Zn 3d": 0.005}}, "structure": {"cell": {"a": 9.657, "b": 12.669, "c": 5.459, "beta": 94.8}, "sites": [["Ag", "8f", 0.1252, 0.2373, 0.1205], ["Au", "4e", 0, 0.0344, 0.25], ["Au", "8f", 0.1175, 0.3397, 0.6027], ["Au", "8f", 0.2326, 0.4545, 0.0117], ["Zn", "4e", 0, 0.4636, 0.25], ["Zn", "8f", 0.1378, 0.1399, 0.6099]], "relaxed_in": "r²SCAN", "starting_structure": "a calculated one from the Alexandria database"}, "ground_state": {"method": "r²SCAN", "program": "our DFT code", "energy_above_hull_meV_per_atom": 26, "magnetic_order": "none"}, "notes_on_the_results": {"notes": ["Within 1.5 eV of the Fermi level the density of states, per eV and atom and averaged over about 0.1 eV, is highest (0.30) at −0.30 eV. Within 1.5 eV of the Fermi level it is lowest (0.19) at +1.05 eV.", "The rest of the states lies in shells that aren't named, such as most elements' outer s, or in no orbital, as between the atoms. At the Fermi level it is so large that the named shells are a poor description. Most metals' empty p shells aren't projected on, so their neighbours' counts and shares take in part of that weight."]}, "run_times": {"this_property": ["Our DFT code, r²SCAN single point with density of states (20 atoms, 175 k-points, 972-point k-mesh for the density of states): 2.5 min on 16 vCPUs (Intel Xeon)."]}}